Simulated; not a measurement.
{"formula": "TlHgIrF6", "space_group": "P-31c", "property": "refractive index and optical absorption", "method": {"name": "r²SCAN with spin–orbit coupling, by independent particles, with the shift that would give HSE06's gap without the coupling, and without excitons, local fields or phonons", "program": "dft", "known_error": "In our tests it missed 15 measured gaps of compounds of Tl, Pb or Bi by 0.4 eV on average, mostly too low, and eight refractive indices were 4% too high."}, "notes": ["Each transition is smeared by 0.1 eV, which limits how well an onset is placed.", "In our tests on five halides of Tl or Pb, HSE06's gap with the coupling was 0.4 to 1.0 eV narrower than the measured one.", "The remaining notes are on the crystal's structure and ground state.", "In our tests on compounds of Rh, Ir, Pd, Pt or Au with oxygen or a halogen, the gap in r²SCAN was typically 30 to 50% narrower than HSE06's, which may itself be too wide.", "With spin–orbit coupling a gap in r²SCAN is usually too narrow, so it needn't be nearer the real one than the gap without."], "caution": "Some of these results are doubtful; see the notes after them.", "values": {"refractive_index_at_long_wavelengths": 1.91, "electronic_permittivity": 3.66, "refractive_index_at_589_nm": 2.56, "refractive_index_at_589_nm_by_polarisation": {"across c": 2.87, "along c": 1.79}, "birefringence_at_long_wavelengths": 0.301, "birefringence_at_589_nm": 1.076, "abbe_number": null, "onset_of_direct_absorption_at_1_per_μm_eV": 2.22, "onset_above_band_gap_eV": 0.21, "onset_of_direct_absorption_at_10_per_μm_eV": 2.22, "direct_absorption_at_589_nm_per_μm": 0, "efficiency_of_an_ideal_solar_cell_0.5_μm_thick_by_direct_absorption_percent": 15.6}, "structure": {"cell": {"a": 6.008, "c": 10.656}, "sites": [["Tl", "2b", 0, 0, 0], ["Hg", "2c", "1/3", "2/3", 0.25], ["Ir", "2d", "2/3", "1/3", 0.25], ["F", "12i", 0.0454, 0.3875, 0.6529]], "relaxed_in": "r²SCAN", "starting_structure": "a calculated one from the Alexandria database"}, "ground_state": {"method": "r²SCAN", "program": "dft", "energy_above_hull_meV_per_atom": 44, "magnetic_order": "none"}, "notes_on_the_results": {"notes": ["Every transition is moved up by 1.11 eV, which without the coupling would make the least direct gap 2.54 eV, as in HSE06. The coupling narrows r²SCAN's least direct gap by 0.33 eV, to 1.11 eV, which the shift makes 2.22 eV. It narrows r²SCAN's band gap by 0.32 eV, and the same change turns the 2.33 eV in HSE06 into 2.01 eV.", "Up to 9 eV, the mean ε₂, smoothed by 0.1 eV, has 5 peaks, of which the lowest in energy and the most prominent are 4.6 at 2.4 eV, 2.8 at 3.1 eV, 2.0 at 4.9 eV and 3.1 at 7.6 eV.", "The mean index doesn't rise from 656 nm to 486, where it is 2.20 and 1.31, so it has no Abbe number.", "Sunlight (AM1.5G) offers 14.4 mA/cm² above the band gap of 2.01 eV, of which a film 500 nm thick on a mirror, with no reflection at its front, absorbs 10.0 by direct transitions. With only the radiative loss of a perfect absorber with that gap, a film's efficiency would be 15.6%. That is as uncertain as the absorption near the edge.", "Without the coupling, by the same functional and shift, absorption would reach 1 per μm at 2.54 eV, which is 0.21 eV above its band gap of 2.33 eV; the index at 589 nm would be 2.16; a film's efficiency would be 8.7%.", "The shift exceeds the unshifted direct gap with the coupling, so the strength of the absorption near the edge is uncertain."]}, "run_times": {"this_property": ["r²SCAN single point, 2 runs (18 atoms): 13 s (48 k-points) and 22 s (144 k-points) on 4 vCPUs (Intel Xeon).", "HSE06 single point with band energies (18 atoms, 48 k-points, bands at 4 k-points): 72 s on 16 vCPUs (Intel Xeon).", "r²SCAN+SOC single point with band energies (18 atoms, 48 k-points, with a search for the band edges over many further k-points): 18 s on 16 vCPUs (Intel Xeon).", "r²SCAN+SOC single point with independent-particle optics (18 atoms, 75 k-points, 2,025-point k-mesh for the optics, 336 bands): 11 min on 16 vCPUs (Intel Xeon).", "r²SCAN single point with independent-particle optics (18 atoms, 75 k-points, 2,025-point k-mesh for the optics, 168 bands): 75 s on 16 vCPUs (Intel Xeon).", "r²SCAN single point with independent-particle optics (18 atoms, 75 k-points, 168 bands, k·p interpolation between the k-points): 90 s on 4 vCPUs (Intel Xeon).", "Together these used 3.8 vCPU-hours."]}}